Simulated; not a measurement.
{"formula": "MnNi", "space_group": "P4/mmm", "property": "relaxed structure and ground state", "method": {"name": "MS2", "program": "VASP 6.6.1", "in_general": "The crystal is relaxed with density functional theory in VASP, a plane-wave PAW code, using MS2, a meta-GGA functional, with spin. DFT starts from a learned potential's guess (PET-MAD or PET-OMat) where that lies near the starting structure, and from the starting structure too where the guess goes far. A few collinear magnetic orders are tried wherever a moment survives, and the relaxation keeps the starting symmetry unless such an order lowers it. All this is at 0 K, for perfectly ordered crystals, without zero-point energy, spin–orbit coupling, a Hubbard U or long-range dispersion forces. VASP gives the energies, forces and stresses, and our own optimiser moves the atoms and the cell, with the stress corrected for the finite cutoff. In our tests, runs on one structure settled in states up to 0.17 eV per atom apart, and volumes were up to 8% too small.", "caveats": ["In our tests on magnetic metals, MS2's runs in VASP on one structure settled in states up to 0.17 eV per atom apart."]}, "values": {"volume_Å3_per_atom": 11.53, "density_g_per_cm3": 8.18, "formation_energy_eV_per_atom": -0.219, "band_gap_eV": 0.0, "magnetic_order": "antiferromagnetic", "net_spin_moment_μB_per_formula_unit": 0.0, "largest_atomic_spin_moment_μB": 3.38}, "structure": {"cell": {"a": 2.56, "c": 3.519}, "sites": [["Mn", "1a", 0, 0, 0], ["Ni", "1d", 0.5, 0.5, 0.5]], "relaxed_in": "MS2", "starting_structure": "a calculated one from the Open Quantum Materials Database", "before_relaxation": {"space_group": "P4/mmm", "cell": {"a": 2.703, "c": 3.289}, "sites": [["Mn", "1a", 0, 0, 0], ["Ni", "1d", 0.5, 0.5, 0.5]]}}, "notes_on_the_results": {"notes": ["Relaxed MnNi: space group P4/mmm, 2 atoms in the primitive cell, 11.53 Å³ per atom, 8.18 g/cm³", "Neighbours: Mn has 8 Ni at 2.52 Å and 4 Mn at 2.56 Å [cuboctahedron]. Ni has 8 Mn at 2.52 Å and 4 Ni at 2.56 Å [cuboctahedron].", "DFT ends in this structure both from the starting structure and from a learned potential's guess.", "Formation energy: −0.219 eV per atom, from antiferromagnetic distorted δ-Mn (space group I4/mmm, not its usual form) and ferromagnetic fcc Ni (space group Fm-3m).", "Magnetism: antiferromagnetic, with no net moment. Spins are opposed in all of the Mn–Mn pairs at 2.56 Å and in none at 3.52 Å. The spins form alternating (110) layers, 1.8 Å apart. The moments within atomic spheres, whose radii are about 0.4 of each atom's shortest bond and so grow with it, are Mn ±3.38 μB.", "This is the lowest state found from 12 collinear starts. On one structure close to the final one, rougher runs with fewer k-points give the states these energies in meV per Mn, by the share of Mn–Mn pairs that are opposed: this order (all at 2.56 Å and none at 3.52 Å), −366; all at 2.56 Å and all at 3.52 Å, −214; half at 2.56 Å and none at 3.52 Å, −74; parallel, 0. With each relaxed and with the full k-points, this state lies 62 meV per Mn below parallel spins. The list leaves out further states, from +155 up.", "Band gap (MS2): none, so it is a metal. Its electrons could fill whole bands, but these overlap the next by at least 1.97 eV. The density of states at the Fermi level, averaged over about 0.1 eV, is 0.09 per eV per atom."]}, "run_times": {"this_calculation": ["The learned potential PET-OMat, first guess at the structure, which DFT may not use (2 atoms): 12 s on 4 vCPUs (AMD EPYC).", "VASP, MS2 single point, 18 runs (spin-polarised, light settings): from 62 s (2 atoms, 192 k-points) to 28 min (8 atoms, 392 k-points) on 4 vCPUs, summing to 85 min.", "VASP, MS2 single point, 2 runs (8 atoms, spin-polarised): 13 min (484 k-points) and 19 min (500 k-points, light settings) on 16 vCPUs (AMD EPYC).", "The learned potential PET-OMat, finite-difference Hessian to precondition DFT's relaxation, 11 runs: from 8 s (2 atoms) to 12 s (4 atoms) on 4 vCPUs (AMD EPYC), summing to 1.7 min.", "VASP, MS2 relaxation, 9 runs (spin-polarised): from 5.4 min (2 atoms, 1,764 k-points, 6 steps) to 35 min (8 atoms, 256 k-points, 7 steps) on 16 vCPUs (AMD EPYC), summing to 2.1 h.", "VASP, MS2 relaxation, 2 runs (2 atoms, spin-polarised): 5.4 min (686 k-points, 4 steps) and 12 min (720 k-points, 6 steps) on 4 vCPUs.", "VASP, MS2 single point with band energies (4 atoms, 2,420 k-points, bands at 224 k-points, spin-polarised): 13 min on 16 vCPUs (AMD EPYC).", "Together these used 52 vCPU-hours."]}}